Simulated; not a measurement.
{"material": "amorphous Al₅₆Si₄₄ oxide", "nominal_atomic_percent": {"Al": 20.59, "O": 63.24, "Si": 16.18}, "how_its_cells_were_made": "The learned potential PET-MAD-S 1.6 cooled 6 melts of about 99 atoms (starting temperature 3700 to 4400 K) at 81 to 97 K/ps, with its pressure corrected to DFT's, to 45% of their starting temperature, and then to 300 K in a few ps. VASP, in r²SCAN+rVV10 without spin, then relaxed each glass's atoms and volume at 0 K. Springs kept the hot anions from pairing. So fast a quench leaves more disorder than a real glass has, and the composition may really crystallise or unmix.", "cell": "Number 5 of 6. One cell's values scatter about the glass's.", "atoms_in_the_cell": {"Al": 20, "O": 62, "Si": 16}, "structure": {"method": "A learned potential's quench, last relaxed in r²SCAN+rVV10 by our DFT code.", "cubic_cell_side_angstrom": 10.628, "positions_angstrom": {"Al": [[1.4, 3.81, 5.83], [2.21, 5.93, 7.74], [1.61, 8.91, 0.82], [3.76, 3.57, 10.44], [4.2, 0.41, 7.53], [10.13, 5.61, 8.67], [4.94, 10.34, 1.45], [9.05, 2.69, 9.17], [7.89, 0.78, 1.18], [9.37, 5.26, 5.36], [10.06, 10.6, 10.29], [7.21, 8.99, 1.06], [1.56, 6.35, 0.11], [9.16, 7.99, 10.31], [1.26, 3.44, 9.24], [6.86, 9.33, 8.48], [7.92, 6.45, 7.38], [6.92, 5.14, 4.56], [7.82, 2.43, 5.9], [0.21, 5.74, 3.17]], "O": [[6.14, 9.51, 5.08], [9.52, 5.32, 7.1], [0.59, 2.3, 5.92], [1.54, 4.26, 7.63], [10.55, 0.04, 6.95], [9.98, 9.27, 9.1], [5.06, 1.51, 8.61], [0.26, 9.51, 4.44], [7.31, 10.24, 2.65], [1.88, 9.11, 2.47], [2.0, 6.76, 6.26], [4.25, 6.09, 1.64], [9.02, 9.86, 0.88], [0.31, 7.72, 0.42], [3.07, 3.73, 5.57], [5.17, 3.31, 0.75], [8.19, 7.41, 1.21], [5.31, 4.66, 4.71], [7.12, 5.83, 3.01], [4.62, 7.55, 5.93], [1.6, 5.95, 2.02], [7.83, 6.24, 5.59], [10.16, 4.07, 9.56], [5.34, 8.52, 1.23], [3.85, 6.19, 8.07], [10.13, 6.91, 4.34], [4.11, 0.6, 5.84], [7.78, 0.98, 4.95], [5.28, 9.6, 7.64], [1.05, 6.39, 9.0], [7.42, 4.9, 0.6], [0.41, 1.93, 8.67], [3.16, 6.65, 3.96], [8.09, 10.26, 7.69], [9.59, 5.34, 2.06], [9.0, 2.28, 7.35], [8.45, 8.96, 4.47], [4.58, 10.5, 3.12], [5.31, 6.59, 10.05], [1.18, 10.51, 10.62], [2.28, 0.66, 3.97], [3.59, 10.59, 0.41], [2.33, 4.66, 10.35], [6.92, 7.97, 7.25], [2.56, 2.26, 10.07], [6.47, 2.89, 6.91], [8.22, 3.88, 4.94], [2.9, 7.7, 0.21], [7.53, 2.43, 1.59], [4.58, 2.24, 3.94], [3.25, 4.18, 3.03], [9.08, 1.4, 10.36], [6.59, 5.48, 7.99], [7.42, 8.66, 9.93], [9.74, 8.28, 6.59], [2.7, 8.97, 5.0], [0.36, 4.68, 4.64], [8.89, 6.76, 9.02], [7.17, 2.99, 9.54], [6.41, 0.07, 0.5], [4.82, 4.02, 8.96], [2.76, 0.13, 8.46]], "Si": [[2.58, 0.59, 9.97], [8.09, 5.86, 1.76], [3.11, 5.72, 2.69], [7.42, 10.18, 4.29], [5.72, 8.62, 6.33], [10.54, 1.63, 7.14], [4.48, 7.3, 0.6], [4.1, 3.7, 4.37], [3.1, 7.47, 5.34], [9.54, 9.58, 7.55], [6.78, 3.42, 0.61], [1.77, 9.76, 3.92], [5.92, 2.83, 8.38], [5.2, 5.68, 8.7], [9.84, 8.4, 4.93], [3.91, 0.8, 4.26]]}}, "density": {"method": "The volume that VASP's r²SCAN+rVV10 gave after the learned potential's quench.", "known_error": "It was 4% from the measured density (root mean square) in 45 oxide glasses and dense films.", "g_per_cm3": 2.74}, "thermal_conductivity": {"method": "Calculated by the harmonic theory of Allen and Feldman, in r²SCAN+rVV10 without spin, by our plane-wave PAW DFT code. That relaxed the cell's atoms again at its volume, to 0.003 eV/Å, and found its force constants by perturbation theory, at 500 eV and Γ. They were interpolated to 4×4×4 wavevectors, with the long-ranged forces of the Born charges. A mode's diffusivity sums its couplings to the others by the heat flux, and we gave that sum's delta function a Gaussian's standard deviation of 1.5 meV, which is four spacings of the lower half of the modes. The modes have Bose–Einstein statistics, and the structure is frozen at every temperature. Anharmonicity, the long free paths of sound waves, any electrons' heat and a film's interfaces are left out.", "known_error": "It usually reads low, and it failed its check on films. For about 55 bulk oxide glasses at room temperature, it gave a median 0.8 of the measured value, and 0.65 to 1.1 for eight in ten. About a quarter of those were measured as diffusivities, which we multiplied by our own heat capacities. For 19 oxide and nitride films the median was 0.8 too, but that range was 0.5 to 1.6, and it predicted the changes between one laboratory's films no better than assuming none. In–Zn and In–Ga–Zn oxides read 0.45 to 0.75, and no oxide of Hf or Zr could be checked. Other temperatures are nearly unchecked, and the cold values can be much lower still, as Si₃N₄'s was at 100 K.", "at_300_k_w_per_m_k": 1.12, "along_x_y_and_z_at_300_k_w_per_m_k": [1.16, 1.09, 1.09], "by_temperature_w_per_m_k": {"100 K": 0.481, "150 K": 0.719, "200 K": 0.894, "250 K": 1.02, "300 K": 1.12, "400 K": 1.24, "500 K": 1.32, "600 K": 1.36}}, "dielectric_response": {"method": "Perturbation theory in r²SCAN+rVV10 by our DFT code, on a shifted 2×2×2 mesh, with the ions' part from the harmonic modes at Γ. One soft mode can dominate that part in a cell.", "known_error": "These weren't themselves checked against measurements. In 356 oxide cells both constants were a median 2% above those of a method in VASP, whose static constant erred by about 25% against measured oxides. That one was 1.6 to 1.8 times too high for five of nine films with much La or Zr, and only 0.4 to 0.6 of the four highest measured constants, those of Nb₂O₅, SrTa₂O₆, LaLuO₃ and a bismuth borate.", "electronic_dielectric_constant": 2.52, "static_dielectric_constant": 6.12, "mean_born_charges_e": {"Al": 2.75, "O": -1.71, "Si": 3.21}}, "run_times": ["r²SCAN+rVV10 relaxation, perturbation theory with a field and Allen–Feldman sums in our DFT code (98 atoms): 360 s on 16 vCPUs (AMD EPYC)."]}